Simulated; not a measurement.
{"step": "Si2H6* + Cl* → SiH3SiH2* + HCl*", "covered_by": "Cl*, 14 in the cell, or 10.3 a nm²", "face": "C54-TiSi₂(111)", "about": "Part of a network of reactions for the thermal atomic layer deposition of TiSi2 on itself. The slab was cut from the crystal at rev-vdW-DF2's lattice (a = 4.805, b = 8.267, c = 8.541 Å), and is 6.9 Å thick, with its lowest 42% of atoms held and Si outermost. In rev-vdW-DF2 it had the lowest surface energy of 26 endings of 9 low-index faces that aren't polar, each in its smallest cell, at chemical potentials midway between those of the film's equilibria with its two neighbouring solids. In rev-vdW-DF2's tests of this slab with Cl, CO and an adatom, a finer k-mesh than the energies' moved an energy of adsorption by up to 0.01 eV (1.1%), a wider cell (where the site was the same) by 0.006 eV (0.5%), and more held layers by 0.04 eV (3.5%), where the percentages are of those energies' mean size. The film is taken to be this form of the crystal, though it may grow in another, or be amorphous.", "method": "Plane-wave PAW DFT in our DFT code. rev-vdW-DF2 made the structures and vibrations, from starts that learned potentials proposed, and r²SCAN+rVV10, optB88-vdW and RPBE are single points on those structures. optB88-vdW is close kin to rev-vdW-DF2, so their agreement shows little. RPBE has no dispersion, so it binds large fragments too weakly, to the slab and to each other. A star marks what is adsorbed. Energies are electronic, with no zero-point energy unless they say so. PET-MAD ran with D3 dispersion. The slab is Ti24Si48, with its lowest 30 atoms held, in a cell of 1.36 nm² by 27.5 Å, with a dipole correction. Its k-mesh is 2×2 shifted for structures and 3×3 for energies, which are extrapolated from a Gaussian smearing of 0.2 eV. Each energy had a search for lower electronic states. rev-vdW-DF2's also tested for a magnet, and the other methods have spin only where it found one. In a bond or a structure the slab's atoms are marked (s) and the layer's (l), and z is from the slab's highest atom under the layer alone. Atoms count as bonded within 1.22 times the sum of their covalent radii plus 0.1 Å, and hollows of different stacking aren't told apart. Wavenumbers are with the slab held still, so by the reduced mass the stretch of a bond to one of its atoms is too low, by up to about half where that atom is much the lighter. The layer is held still too, so the stretch of a heavy atom's bond to one of its light atoms can be several times too low. The layer's copies are spectators, and whatever the equation names is added to them. Every structure has that same count, which stay whole on the slab but are arranged anew, and its energy is taken against the layer alone, as its own search arranged it, which needn't be the lowest way. What is added can squeeze the spectators into the rest of a small cell, which can cost more than on a wide face at this coverage. Only a metal atom that is added, bare or in a complex, may bond to spectators, and not if one of its ligands is their like. Any other bond to one counts as another species, and so as another step. Whether such a layer would form, or last at a process's temperature, isn't tested here. Each reactant and product is at its lowest found, in a cell of its own with the whole layer. But Si2H6* was sought by landing the free molecule, so a lower form may lie behind a barrier. A path may pass through such a form, and the values still count from the given one.", "the_layer_alone_in_rev-vdW-DF2": {"copies_by_their_bonds": {"Cl to 1 Si and 1 Ti": 6, "Cl to 1 Si": 6, "Cl to 1 Si and 2 Ti": 2}, "it_rebuilds_the_face": "It moves atoms of the slab by up to about 1.6 Å."}, "search": "The learned potential PET-MAD began 36 scans and 80 guesses with the bonds half made, tried tops in 240 further arrangements of the spectators, and refined the lowest.", "known_errors": ["Against 15 barriers of small molecules on Ru, Rh, Ir and NiAl, derived from measurements (three are those of functionals that match molecular beams, one of them RPBE), the mean absolute error was 0.41 eV (46% of the mean size) in rev-vdW-DF2, 0.50 (55%) in r²SCAN+rVV10, 0.35 (39%) in optB88-vdW and 0.16 (18%) in RPBE. On average rev-vdW-DF2 put the 7 from the gas 0.56 eV (77%) too low, the 5 splittings on the surface 0.29 eV (31%) too low and the 3 recombinations 0.28 eV (22%) too high. In rev-vdW-DF2, 29 differences between them of over 0.2 eV (0.87 on average) were 58% off, and 86% had the right sign. So rev-vdW-DF2 missed our pass mark (0.2 eV and 25%, with differences under 50% off and 85% right in sign). RPBE met it. Trends between faces are barely tested. No measured case had a halogen, a precursor or a large ligand, or was on Mo or a silicide.", "That check is of clean faces. Among spectators only two values were checked, water's binding among O on Ru and CO's barrier to burning among O on Rh (with 0.44 of a layer, against the measured 0.5), and the mean absolute error was 0.18 eV (20% of the mean size) in rev-vdW-DF2, 0.33 (37%) in r²SCAN+rVV10, 0.18 (21%) in optB88-vdW and 0.27 (30%) in RPBE. These are too few for a pass.", "A lower arrangement may exist. A fragment that is no step's reactant has seldom had such a start.", "Of 161 random states and tops on covered faces, a search twice as long from another seed found one lower by over 0.1 eV for 29 (18%), by 1.12 eV at most, and only a higher one for 25. It found one for 1 of the 2 that had none.", "In 14 random cases with no spin in the narrower cells, VASP's r²SCAN+rVV10 gave the saddles' heights over their two ends within 0.008 eV of this program's on average (1.0% of their mean size), and 0.04 eV at worst."], "outcome": "Its barrier is unknown, which doesn't show that the step is slow. At the top that was found, a spectator had reacted or been pushed off, or an atom of the slab had left its site. That may mean that the layer leaves it no room or reacts with it, or only that the search failed.", "reaction_energy_eV": {"covered": {"rev-vdW-DF2": 0.34, "r²SCAN+rVV10": 0.48, "optB88-vdW": 0.37, "RPBE": 0.58, "range": "0.24 eV, 54% of their mean size (0.14 eV without RPBE)", "signs": "agree"}, "clean": {"rev-vdW-DF2": 0.73, "r²SCAN+rVV10": 0.77, "optB88-vdW": 0.7, "RPBE": 0.49}}, "notes": ["Si2H6* is bound differently on the clean face (Si to 1 Si and 1 Ti; H to 1 Si and 1 Ti), so the two faces' values are of unlike states."], "doubts": ["Some of these results are doubtful; see the notes after them."], "notes_on_the_results": {"doubts": ["Si2H6*, with the layer, moves an atom of the slab by about 2.01 Å, so it doesn't simply lie on the face as that was cut.", "In rev-vdW-DF2 1 of 5 starts of Si2H6* didn't stay as they were. The lowest of those moved an atom of the surface by 2.4 Å, 0.74 eV below the given state, which may be short-lived.", "On PET-MAD 6 of 56 starts of Si2H6* broke up, so it may split where it reaches the slab, as most of those starts put it in a ready hole in the layer. Its state is only the lowest that stayed whole.", "In rev-vdW-DF2 2 of 5 starts of Si2H6* on the clean face didn't stay as they were. The lowest of those became SiH3SiH2* + H*, 0.02 eV below the given state, which may be short-lived.", "Cl*, with the layer, moves an atom of the slab by about 2.07 Å, so it doesn't simply lie on the face as that was cut.", "HCl*, with the layer, moves an atom of the slab by about 2.01 Å, so it doesn't simply lie on the face as that was cut.", "In rev-vdW-DF2 2 of 4 starts of HCl* didn't stay as they were. The lowest of those moved an atom of the surface by 2.2 Å, 0.10 eV below the given state, which may be short-lived.", "SiH3SiH2*, with the layer, moves an atom of the slab by about 2.09 Å, so it doesn't simply lie on the face as that was cut."]}, "run_times": ["a search for a fragment's layers with the learned potential PET-MAD (96 atoms): 2,036 s on 16 vCPUs (AMD EPYC).", "anneals by molecular dynamics, and relaxations with a learned potential, and not DFT (86 atoms): 77 s on one shared H100.", "relaxations with a learned potential, and not DFT (86 atoms): 2 s on one shared H100.", "rev-vdW-DF2 relaxation of a slab in our DFT code, 4 runs (86 atoms): 74 to 149 s each on 16 vCPUs (AMD EPYC).", "rev-vdW-DF2 single point on a slab in our DFT code, with a search for lower electronic states, 4 runs (86 to 95 atoms): 26 to 776 s each on 16 vCPUs (AMD EPYC, Intel Xeon).", "a search for a fragment's poses with the learned potential PET-MAD (80 atoms): 400 s on 16 vCPUs (AMD EPYC).", "a search for a step's saddles with the learned potential PET-MAD, 2 runs (81 to 95 atoms): 2,494 to 6,390 s each on 16 vCPUs (AMD EPYC).", "a search for a fragment's poses among spectators with the learned potential PET-MAD (94 atoms): 607 s on 16 vCPUs (AMD EPYC).", "rev-vdW-DF2 search for a saddle and its ends in our DFT code, with the learned potential PET-MAD choosing the steps, 2 runs (95 atoms): 1,001 to 1,761 s each on 16 vCPUs (AMD EPYC, Intel Xeon).", "r²SCAN+rVV10 single point on a slab in our DFT code, with a search for lower electronic states, 2 runs (86 to 95 atoms): 188 to 192 s each on 16 vCPUs (AMD EPYC).", "optB88-vdW single point on a slab in our DFT code, with a search for lower electronic states, 2 runs (86 to 95 atoms): 79 to 93 s each on 16 vCPUs (AMD EPYC, Intel Xeon).", "RPBE single point on a slab in our DFT code, with a search for lower electronic states, 2 runs (86 to 95 atoms): 36 to 42 s each on 16 vCPUs (AMD EPYC).", "rev-vdW-DF2 relaxation of a held top in our DFT code, with the learned potential PET-MAD choosing the steps (95 atoms): 467 s on 16 vCPUs (Intel Xeon).", "rev-vdW-DF2 force constants of an adsorbate by finite differences in our DFT code, 2 runs (95 atoms): 299 to 392 s each on 16 vCPUs (AMD EPYC)."]}